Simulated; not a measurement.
{"formula": "Y2ZrS5", "space_group": "Pnma", "property": "infrared spectrum", "method": {"name": "r²SCAN, from the harmonic vibrations at Γ and the Born charges", "program": "dft", "known_error": "In our tests of r²SCAN on 200 measured infrared and Raman lines of 41 crystals, half of the frequencies were within 1.6% and nine in ten within 7%, soft ones worst, but no intensity was compared with a measurement."}, "notes": ["By symmetry, the optical modes are 14Ag + 10B1g + 14B2g + 10B3g, seen in Raman spectra alone; 13B1u + 9B2u + 13B3u, seen in infrared spectra alone; and 10Au, seen in neither.", "Only a few kinds of bond are examined in naming a mode's motion, so it may also stretch others.", "The lines are at their harmonic, transverse frequencies. Stability away from Γ wasn't calculated. Intensities are areas, averaged over directions and for a mole of the formula as it's written. A relative one has the largest as 100, and is null where symmetry forbids the line. Brackets give the direction of the field that is absorbed. Only the main shares of the kinetic energy are given.", "The remaining notes are on the crystal's structure and ground state.", "The gap in r²SCAN is typically 20 to 30% too narrow, by our tests."], "values": {"infrared_active_lines": 35, "strongest_line_cm-1": 217, "its_intensity_km_per_mol": 940, "total_intensity_km_per_mol": 4650, "highest_polar_longitudinal_frequency_cm-1": 368, "lines": [{"frequency_cm-1": 75, "symmetry": "B3g", "relative_intensity": null, "raman_active": true, "kinetic_energy": "Y 72%, S 23%"}, {"frequency_cm-1": 82, "symmetry": "Au", "relative_intensity": null, "raman_active": false, "kinetic_energy": "Y 62%, S 23%"}, {"frequency_cm-1": 83, "symmetry": "Ag", "relative_intensity": null, "raman_active": true, "kinetic_energy": "Y 78%, S 20%"}, {"frequency_cm-1": 89, "symmetry": "B1g", "relative_intensity": null, "raman_active": true, "kinetic_energy": "Y 90%"}, {"frequency_cm-1": 90, "symmetry": "Au", "relative_intensity": null, "raman_active": false, "kinetic_energy": "Zr 48%, Y 30%, S 21%"}, {"frequency_cm-1": 94, "symmetry": "B3g", "relative_intensity": null, "raman_active": true, "kinetic_energy": "Y 70%, S 21%"}, {"frequency_cm-1": 98, "symmetry": "B3u (∥ a)", "relative_intensity": 0, "raman_active": false, "kinetic_energy": "Zr 54%, S 31%"}, {"frequency_cm-1": 99, "symmetry": "B2u (∥ b)", "relative_intensity": 2, "raman_active": false, "kinetic_energy": "Y 63%, Zr 28%"}, {"frequency_cm-1": 101, "symmetry": "B1u (∥ c)", "relative_intensity": 1, "raman_active": false, "kinetic_energy": "Y 63%, Zr 22%, S 15%"}, {"frequency_cm-1": 103, "symmetry": "B2g", "relative_intensity": null, "raman_active": true, "kinetic_energy": "Zr 55%, S 27%, Y 18%"}, {"frequency_cm-1": 105, "symmetry": "Au", "relative_intensity": null, "raman_active": false, "kinetic_energy": "Y 85%, S 15%"}, {"frequency_cm-1": 113, "symmetry": "B2u (∥ b)", "relative_intensity": 0, "raman_active": false, "kinetic_energy": "Y 73%, Zr 18%"}, {"frequency_cm-1": 113, "symmetry": "B1g", "relative_intensity": null, "raman_active": true, "kinetic_energy": "Y 90%"}, {"frequency_cm-1": 119, "symmetry": "B3g", "relative_intensity": null, "raman_active": true, "kinetic_energy": "Y 76%"}, {"frequency_cm-1": 122, "symmetry": "B1g", "relative_intensity": null, "raman_active": true, "kinetic_energy": "Y 93%"}, {"frequency_cm-1": 123, "symmetry": "Ag", "relative_intensity": null, "raman_active": true, "kinetic_energy": "Zr 74%, S 22%"}, {"frequency_cm-1": 128, "symmetry": "Au", "relative_intensity": null, "raman_active": false, "kinetic_energy": "Y 90%"}, {"frequency_cm-1": 134, "symmetry": "B2g", "relative_intensity": null, "raman_active": true, "kinetic_energy": "Y 62%, S 29%"}, {"frequency_cm-1": 135, "symmetry": "Ag", "relative_intensity": null, "raman_active": true, "kinetic_energy": "Y 45%, Zr 42%"}, {"frequency_cm-1": 136, "symmetry": "B2g", "relative_intensity": null, "raman_active": true, "kinetic_energy": "Zr 71%, S 22%"}, {"frequency_cm-1": 138, "symmetry": "B1u (∥ c)", "relative_intensity": 3, "raman_active": false, "kinetic_energy": "Y 48%, Zr 37%"}, {"frequency_cm-1": 144, "symmetry": "B2u (∥ b)", "relative_intensity": 1, "raman_active": false, "kinetic_energy": "Y 87%"}, {"frequency_cm-1": 144, "symmetry": "B1u (∥ c)", "relative_intensity": 6, "raman_active": false, "kinetic_energy": "Zr 46%, Y 33%, S 21%"}, {"frequency_cm-1": 145, "symmetry": "Ag", "relative_intensity": null, "raman_active": true, "kinetic_energy": "Y 77%, Zr 15%"}, {"frequency_cm-1": 153, "symmetry": "B1g", "relative_intensity": null, "raman_active": true, "kinetic_energy": "Zr 63%, S 36%"}, {"frequency_cm-1": 155, "symmetry": "B3u (∥ a)", "relative_intensity": 10, "raman_active": false, "kinetic_energy": "Y 41%, Zr 40%, S 19%"}, {"frequency_cm-1": 158, "symmetry": "B3u (∥ a)", "relative_intensity": 8, "raman_active": false, "kinetic_energy": "Y 52%, S 45%"}, {"frequency_cm-1": 163, "symmetry": "Ag", "relative_intensity": null, "raman_active": true, "kinetic_energy": "Y 61%, Zr 25%"}, {"frequency_cm-1": 164, "symmetry": "B2g", "relative_intensity": null, "raman_active": true, "kinetic_energy": "Y 77%"}, {"frequency_cm-1": 164, "symmetry": "Au", "relative_intensity": null, "raman_active": false, "kinetic_energy": "S 79%, Y 20%"}, {"frequency_cm-1": 168, "symmetry": "B1u (∥ c)", "relative_intensity": 5, "raman_active": false, "kinetic_energy": "Y 83%"}, {"frequency_cm-1": 171, "symmetry": "B3g", "relative_intensity": null, "raman_active": true, "kinetic_energy": "S 43%, Y 31%, Zr 26%"}, {"frequency_cm-1": 174, "symmetry": "B1g", "relative_intensity": null, "raman_active": true, "kinetic_energy": "S 79%, Y 18%"}, {"frequency_cm-1": 177, "symmetry": "B2u (∥ b)", "relative_intensity": 6, "raman_active": false, "kinetic_energy": "S 95%"}, {"frequency_cm-1": 184, "symmetry": "B3g", "relative_intensity": null, "raman_active": true, "kinetic_energy": "S 76%, Y 24%"}, {"frequency_cm-1": 187, "symmetry": "Ag", "relative_intensity": null, "raman_active": true, "kinetic_energy": "S 82%"}, {"frequency_cm-1": 189, "symmetry": "B3u (∥ a)", "relative_intensity": 6, "raman_active": false, "kinetic_energy": "S 49%, Y 35%, Zr 16%"}, {"frequency_cm-1": 193, "symmetry": "B2g", "relative_intensity": null, "raman_active": true, "kinetic_energy": "Y 61%, S 32%"}, {"frequency_cm-1": 199, "symmetry": "B2g", "relative_intensity": null, "raman_active": true, "kinetic_energy": "S 60%, Y 35%"}, {"frequency_cm-1": 199, "symmetry": "B1u (∥ c)", "relative_intensity": 26, "raman_active": false, "kinetic_energy": "S 85%"}, {"frequency_cm-1": 201, "symmetry": "B1g", "relative_intensity": null, "raman_active": true, "kinetic_energy": "S 98%"}, {"frequency_cm-1": 201, "symmetry": "Au", "relative_intensity": null, "raman_active": false, "kinetic_energy": "S 97%"}, {"frequency_cm-1": 209, "symmetry": "B3g", "relative_intensity": null, "raman_active": true, "kinetic_energy": "S 75%"}, {"frequency_cm-1": 210, "symmetry": "Au", "relative_intensity": null, "raman_active": false, "kinetic_energy": "S 88%"}, {"frequency_cm-1": 210, "symmetry": "B1u (∥ c)", "relative_intensity": 12, "raman_active": false, "kinetic_energy": "S 95%"}, {"frequency_cm-1": 211, "symmetry": "B3u (∥ a)", "relative_intensity": 4, "raman_active": false, "kinetic_energy": "Y 79%, S 15%"}, {"frequency_cm-1": 212, "symmetry": "B2u (∥ b)", "relative_intensity": 49, "raman_active": false, "kinetic_energy": "S 88%"}, {"frequency_cm-1": 213, "symmetry": "Ag", "relative_intensity": null, "raman_active": true, "kinetic_energy": "S 83%"}, {"frequency_cm-1": 213, "symmetry": "B2g", "relative_intensity": null, "raman_active": true, "kinetic_energy": "S 80%"}, {"frequency_cm-1": 214, "symmetry": "B2u (∥ b)", "relative_intensity": 74, "raman_active": false, "kinetic_energy": "S 84%"}, {"frequency_cm-1": 217, "symmetry": "B3u (∥ a)", "relative_intensity": 100, "raman_active": false, "kinetic_energy": "S 77%"}, {"frequency_cm-1": 221, "symmetry": "B3g", "relative_intensity": null, "raman_active": true, "kinetic_energy": "S 88%"}, {"frequency_cm-1": 224, "symmetry": "B2u (∥ b)", "relative_intensity": 8, "raman_active": false, "kinetic_energy": "S 89%"}, {"frequency_cm-1": 227, "symmetry": "Ag", "relative_intensity": null, "raman_active": true, "kinetic_energy": "S 99%", "motion": "stretches Zr–S"}, {"frequency_cm-1": 229, "symmetry": "B3u (∥ a)", "relative_intensity": 0, "raman_active": false, "kinetic_energy": "S 81%"}, {"frequency_cm-1": 233, "symmetry": "B1u (∥ c)", "relative_intensity": 23, "raman_active": false, "kinetic_energy": "S 91%", "motion": "stretches Zr–S"}, {"frequency_cm-1": 233, "symmetry": "B2g", "relative_intensity": null, "raman_active": true, "kinetic_energy": "S 89%", "motion": "stretches Zr–S"}, {"frequency_cm-1": 236, "symmetry": "Ag", "relative_intensity": null, "raman_active": true, "kinetic_energy": "S 94%"}, {"frequency_cm-1": 241, "symmetry": "Ag", "relative_intensity": null, "raman_active": true, "kinetic_energy": "S 94%"}, {"frequency_cm-1": 246, "symmetry": "B1g", "relative_intensity": null, "raman_active": true, "kinetic_energy": "S 91%"}, {"frequency_cm-1": 246, "symmetry": "B3u (∥ a)", "relative_intensity": 6, "raman_active": false, "kinetic_energy": "S 89%", "motion": "stretches Zr–S"}, {"frequency_cm-1": 252, "symmetry": "B1u (∥ c)", "relative_intensity": 0, "raman_active": false, "kinetic_energy": "S 93%"}, {"frequency_cm-1": 256, "symmetry": "B2g", "relative_intensity": null, "raman_active": true, "kinetic_energy": "S 84%", "motion": "stretches Zr–S"}, {"frequency_cm-1": 260, "symmetry": "B1u (∥ c)", "relative_intensity": 57, "raman_active": false, "kinetic_energy": "S 71%, Zr 27%", "motion": "stretches Zr–S"}, {"frequency_cm-1": 260, "symmetry": "Ag", "relative_intensity": null, "raman_active": true, "kinetic_energy": "S 83%, Zr 16%", "motion": "stretches Zr–S"}, {"frequency_cm-1": 262, "symmetry": "B3g", "relative_intensity": null, "raman_active": true, "kinetic_energy": "S 93%"}, {"frequency_cm-1": 262, "symmetry": "B3u (∥ a)", "relative_intensity": 2, "raman_active": false, "kinetic_energy": "S 95%", "motion": "stretches Zr–S"}, {"frequency_cm-1": 265, "symmetry": "B1u (∥ c)", "relative_intensity": 0, "raman_active": false, "kinetic_energy": "S 97%"}, {"frequency_cm-1": 267, "symmetry": "B1g", "relative_intensity": null, "raman_active": true, "kinetic_energy": "S 99%"}, {"frequency_cm-1": 271, "symmetry": "B2g", "relative_intensity": null, "raman_active": true, "kinetic_energy": "S 92%"}, {"frequency_cm-1": 273, "symmetry": "Au", "relative_intensity": null, "raman_active": false, "kinetic_energy": "S 95%"}, {"frequency_cm-1": 282, "symmetry": "Au", "relative_intensity": null, "raman_active": false, "kinetic_energy": "S 96%"}, {"frequency_cm-1": 285, "symmetry": "B2u (∥ b)", "relative_intensity": 1, "raman_active": false, "kinetic_energy": "S 97%"}, {"frequency_cm-1": 290, "symmetry": "B3u (∥ a)", "relative_intensity": 10, "raman_active": false, "kinetic_energy": "S 91%", "motion": "stretches Zr–S"}, {"frequency_cm-1": 300, "symmetry": "B2g", "relative_intensity": null, "raman_active": true, "kinetic_energy": "S 92%"}, {"frequency_cm-1": 300, "symmetry": "B1u (∥ c)", "relative_intensity": 0, "raman_active": false, "kinetic_energy": "S 97%"}, {"frequency_cm-1": 303, "symmetry": "Ag", "relative_intensity": null, "raman_active": true, "kinetic_energy": "S 96%"}, {"frequency_cm-1": 308, "symmetry": "B3u (∥ a)", "relative_intensity": 14, "raman_active": false, "kinetic_energy": "S 76%, Zr 23%", "motion": "stretches Zr–S"}, {"frequency_cm-1": 315, "symmetry": "B2g", "relative_intensity": null, "raman_active": true, "kinetic_energy": "S 85%", "motion": "stretches Zr–S"}, {"frequency_cm-1": 316, "symmetry": "B1g", "relative_intensity": null, "raman_active": true, "kinetic_energy": "S 96%", "motion": "stretches Zr–S"}, {"frequency_cm-1": 316, "symmetry": "Au", "relative_intensity": null, "raman_active": false, "kinetic_energy": "S 80%, Zr 20%", "motion": "stretches Zr–S"}, {"frequency_cm-1": 316, "symmetry": "B2u (∥ b)", "relative_intensity": 47, "raman_active": false, "kinetic_energy": "S 79%, Zr 21%", "motion": "stretches Zr–S"}, {"frequency_cm-1": 317, "symmetry": "B3g", "relative_intensity": null, "raman_active": true, "kinetic_energy": "S 97%", "motion": "stretches Zr–S"}, {"frequency_cm-1": 320, "symmetry": "B2g", "relative_intensity": null, "raman_active": true, "kinetic_energy": "S 96%"}, {"frequency_cm-1": 329, "symmetry": "B3g", "relative_intensity": null, "raman_active": true, "kinetic_energy": "S 73%, Zr 26%", "motion": "stretches Zr–S"}, {"frequency_cm-1": 333, "symmetry": "B3u (∥ a)", "relative_intensity": 0, "raman_active": false, "kinetic_energy": "S 98%"}, {"frequency_cm-1": 335, "symmetry": "B1g", "relative_intensity": null, "raman_active": true, "kinetic_energy": "S 74%, Zr 25%", "motion": "stretches Zr–S"}, {"frequency_cm-1": 339, "symmetry": "Ag", "relative_intensity": null, "raman_active": true, "kinetic_energy": "S 93%", "motion": "stretches Zr–S"}, {"frequency_cm-1": 345, "symmetry": "B2g", "relative_intensity": null, "raman_active": true, "kinetic_energy": "S 97%", "motion": "stretches Zr–S"}, {"frequency_cm-1": 352, "symmetry": "Ag", "relative_intensity": null, "raman_active": true, "kinetic_energy": "S 98%", "motion": "stretches Zr–S"}, {"frequency_cm-1": 352, "symmetry": "B1u (∥ c)", "relative_intensity": 9, "raman_active": false, "kinetic_energy": "S 77%, Zr 21%", "motion": "stretches Zr–S"}, {"frequency_cm-1": 355, "symmetry": "B3u (∥ a)", "relative_intensity": 1, "raman_active": false, "kinetic_energy": "S 97%", "motion": "stretches Zr–S"}, {"frequency_cm-1": 361, "symmetry": "B1u (∥ c)", "relative_intensity": 0, "raman_active": false, "kinetic_energy": "S 98%", "motion": "stretches Zr–S"}]}, "structure": {"cell": {"a": 11.599, "b": 7.752, "c": 7.267}, "sites": [["Y", "8d", 0.1791, 0.0026, 0.0201], ["Zr", "4c", 0.494, 0.25, 0.0774], ["S", "4c", 0.208, 0.25, 0.3084], ["S", "4c", 0.3186, 0.25, 0.8305], ["S", "4c", 0.497, 0.25, 0.4487], ["S", "8d", 0.0949, 0.0366, 0.6597]], "relaxed_in": "r²SCAN", "starting_structure": "a calculated one from the Materials Project"}, "ground_state": {"method": "r²SCAN", "program": "dft", "energy_above_hull_meV_per_atom": 0, "magnetic_order": "none"}, "notes_on_the_results": {"notes": ["The Born charges, as means over directions and each element's atoms, are 3.90 for Y, 4.71 for Zr and −2.50 for S. A line's dipole needn't follow from the mean Born charges, since their principal values run from 3.75 to 5.66 for Zr and from −2.97 to −1.78 for S."]}, "run_times": {"this_property": ["r²SCAN DFPT Γ-point phonons, permittivity and Born charges with their ground state (32 atoms, 24 k-points, further k-points of its own for the field's response): 4.5 min on 16 vCPUs (AMD EPYC)."]}}